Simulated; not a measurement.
{"material": "amorphous Nb₀.₈La₀.₂O₂.₃ on GaN", "family": "amorphous insulators on GaN and silicon carbide", "design": {"channel": "GaN", "host": "Nb", "guest": "La", "share": 0.2, "nitrogen": 0}, "what": "one cell of amorphous Nb₀.₈La₀.₂O₂.₃", "formula": "La6Nb24O69", "method": "Quenched from the melt with the learned potential PET-MAD, which also gave the vibrations, and relaxed with its cell in r²SCAN (our DFT code). The gap with vibrations is from one snapshot, so its difference from the gap at rest is noisy. A gap is at Γ. It passes over one filled level for every 20 anions, and up to as many empty ones that are spread over fewer than ten atoms. The number of empty levels that are passed over is 0 in r²SCAN, 0 in HSE06, and in dielectric-dependent PBE0 0 at rest and 3 in the snapshot. So those four gaps may not all end on the same level. With no empty level passed over in each, and the same filled ones, the gaps would be 3.56, 4.55, 5.40 and 5.08 eV. Our DFT code is version 0.2.0, and VASP is version 6.6.1, in our patched build r10. PET-MAD gives forces in two ways, as the gradient of its energy and by a quicker direct prediction, which needn't agree with it. This cell was quenched with the gradient, and the glasses in the method's own check against measurements with the direct forces. The optical permittivity is from r²SCAN in VASP.", "check_against_measurements": {"summary": "Barriers for holes were compared with 18 photoemission values from three groups, mostly of simple oxides on GaN. A change of insulator within one group's values was 0.63 eV off, against 1.03 eV for predicting no change, but among the metal oxides alone it was hardly better than predicting no change. Barriers for electrons failed the same check (1.6 eV off, no better than no change), and oxynitrides, the interface's own dipole and the other properties are unchecked.", "properties": {"barrier for holes": {"bar": "missed, with an error in a change of 0.63 eV, where 0.5 was allowed and predicting no change gives 1.03", "least_change_taken_as_resolved": "0.65 eV"}}, "failed": {"barrier for electrons": "an error in a change of 1.63 eV, against a bar of 0.50 and 1.60 for predicting no change"}}, "known_limit": "Against 12 measured cases on GaN and SiC, ten of this method's conduction edges were within about 0.8 eV, as often high as low. MgO's was about 3 eV too low, and that of an oxide of Al and Ti 1.5 eV too high. So a change in the barrier for electrons between insulators was no better than predicting none.", "caveats": ["By our own rule, a cell is partly crystallised if its cations' strongest Bragg peak is over half a perfect crystal's. Glassy ones have 0.15 to 0.4 of it, and some lie between.", "The hybrid's gaps of these glasses can miss those of real films by about 2 eV either way. Silica's is 9.9 eV against a measured 8.9 (Afanas'ev and Stesmans, 2000), and MgO's barriers on GaN are 2.3 eV for holes and 0.1 for electrons, against a measured 1.2 and 2.8 (Supardan and colleagues, 2019)."], "quench_ps": 13.8, "partly_crystallised": false, "density_g_cm3": 4.244, "optical_permittivity_zz": 3.852, "gap_ev": {"r2scan": 3.564, "hse06": 4.55, "dielectric_dependent_pbe0": 5.397, "dielectric_dependent_pbe0_with_vibrations": 5.182}, "cations": {"La": {"anions_around": 6.667, "median_bond_angstrom": 2.489}, "Nb": {"anions_around": 5.542, "median_bond_angstrom": 1.971}}, "largest_force_left_ev_angstrom": 0.186, "structure_from_learned_potential": {"lattice_angstrom": [[11.915, 0.0, 0.0], [0.0, 11.915, 0.0], [0.0, 0.0, 11.915]], "sites_fractional": [["La", 0.8164, 0.6447, 0.2024], ["Nb", 0.744, 0.9574, 0.1921], ["La", 0.5339, 0.2014, 0.7193], ["Nb", 0.4608, 0.875, 0.8729], ["Nb", 0.8301, 0.0277, 0.7636], ["O", 0.796, 0.8886, 0.0558], ["O", 0.6417, 0.6055, 0.0917], ["Nb", 0.4508, 0.0222, 0.1528], ["O", 0.9858, 0.8238, 0.904], ["O", 0.7216, 0.5543, 0.8589], ["O", 0.3568, 0.5868, 0.5782], ["O", 0.18, 0.7815, 0.4357], ["O", 0.982, 0.998, 0.4165], ["Nb", 0.0616, 0.3314, 0.4543], ["O", 0.8246, 0.4484, 0.6243], ["O", 0.4202, 0.9357, 0.2626], ["O", 0.4227, 0.0259, 0.7979], ["O", 0.4614, 0.2791, 0.9198], ["O", 0.4778, 0.523, 0.917], ["O", 0.7537, 0.5883, 0.3884], ["O", 0.3144, 0.9031, 0.6053], ["O", 0.3463, 0.7941, 0.8408], ["La", 0.0892, 0.6137, 0.3664], ["O", 0.6145, 0.0342, 0.1444], ["Nb", 0.2966, 0.0298, 0.7005], ["O", 0.7859, 0.8771, 0.7642], ["Nb", 0.6723, 0.7829, 0.6891], ["Nb", 0.946, 0.3938, 0.1927], ["O", 0.997, 0.542, 0.2122], ["O", 0.2623, 0.5584, 0.2736], ["O", 0.9353, 0.7272, 0.349], ["O", 0.75, 0.0354, 0.3406], ["O", 0.0258, 0.2592, 0.5928], ["O", 0.8607, 0.0228, 0.6006], ["O", 0.3346, 0.1633, 0.6482], ["Nb", 0.1148, 0.3995, 0.9357], ["Nb", 0.4093, 0.5422, 0.2507], ["O", 0.1848, 0.0188, 0.8148], ["O", 0.1196, 0.1323, 0.2075], ["O", 0.5952, 0.6444, 0.707], ["Nb", 0.9859, 0.1096, 0.2944], ["O", 0.5562, 0.8749, 0.7349], ["O", 0.2715, 0.4251, 0.8702], ["O", 0.1205, 0.5561, 0.9917], ["Nb", 0.1648, 0.8432, 0.5703], ["Nb", 0.9728, 0.6861, 0.6672], ["Nb", 0.9998, 0.1019, 0.5589], ["O", 0.1626, 0.7272, 0.673], ["Nb", 0.4714, 0.3006, 0.3972], ["O", 0.7241, 0.8274, 0.2655], ["O", 0.9941, 0.3681, 0.0454], ["Nb", 0.6961, 0.4993, 0.705], ["O", 0.6364, 0.5044, 0.5509], ["O", 0.0082, 0.773, 0.1058], ["O", 0.428, 0.9413, 0.0183], ["O", 0.6586, 0.1423, 0.5555], ["O", 0.9153, 0.9979, 0.1924], ["Nb", 0.3908, 0.3976, 0.9737], ["Nb", 0.0651, 0.0906, 0.8845], ["O", 0.1707, 0.4256, 0.4985], ["O", 0.9362, 0.4248, 0.4091], ["O", 0.4818, 0.4597, 0.3697], ["O", 0.5645, 0.1891, 0.3401], ["O", 0.8777, 0.6134, 0.0085], ["O", 0.0283, 0.5838, 0.5703], ["La", 0.8433, 0.855, 0.4448], ["O", 0.8801, 0.1839, 0.4464], ["Nb", 0.9576, 0.9063, 0.0347], ["O", 0.4385, 0.4516, 0.1212], ["O", 0.3484, 0.1464, 0.1584], ["O", 0.1157, 0.2282, 0.919], ["O", 0.1314, 0.0131, 0.5944], ["O", 0.0917, 0.1714, 0.4191], ["O", 0.9084, 0.2329, 0.2398], ["O", 0.2482, 0.3377, 0.075], ["O", 0.9921, 0.8268, 0.5905], ["O", 0.4737, 0.671, 0.2933], ["O", 0.7072, 0.1111, 0.7816], ["Nb", 0.7773, 0.4617, 0.4665], ["La", 0.5069, 0.643, 0.4965], ["La", 0.2169, 0.5281, 0.6734], ["O", 0.9034, 0.0361, 0.9138], ["O", 0.0605, 0.4187, 0.8019], ["O", 0.8148, 0.6769, 0.661], ["O", 0.8041, 0.4402, 0.191], ["O", 0.4755, 0.2939, 0.5445], ["O", 0.1096, 0.3431, 0.282], ["O", 0.7027, 0.3368, 0.4078], ["Nb", 0.0087, 0.6675, 0.9701], ["Nb", 0.6051, 0.613, 0.9482], ["O", 0.0814, 0.0077, 0.0214], ["Nb", 0.2295, 0.2502, 0.2058], ["O", 0.326, 0.2801, 0.3335], ["Nb", 0.7194, 0.1719, 0.4244], ["O", 0.0097, 0.6325, 0.8089], ["O", 0.5748, 0.7663, 0.9266], ["O", 0.6604, 0.803, 0.5389], ["O", 0.9847, 0.106, 0.7391], ["O", 0.6235, 0.3739, 0.7441]]}, "structure_after_r2scan": {"lattice_angstrom": [[11.252, 0.17, 0.462], [0.17, 12.523, 0.038], [0.462, 0.038, 11.593]], "sites_fractional": [["La", 0.8025, 0.6468, 0.2374], ["Nb", 0.7686, 0.9531, 0.188], ["La", 0.5373, 0.2173, 0.7124], ["Nb", 0.4437, 0.9053, 0.8455], ["Nb", 0.819, 0.0239, 0.7656], ["O", 0.8204, 0.8707, 0.0578], ["O", 0.5065, 0.6219, 0.0804], ["Nb", 0.4675, 0.0328, 0.1411], ["O", 0.9888, 0.7995, 0.8774], ["O", 0.6742, 0.5415, 0.8994], ["O", 0.3756, 0.6035, 0.5675], ["O", 0.184, 0.7808, 0.4296], ["O", 0.9947, 0.9995, 0.4107], ["Nb", 0.1097, 0.3272, 0.4498], ["O", 0.8427, 0.459, 0.6297], ["O", 0.4224, 0.9374, 0.2396], ["O", 0.4255, 0.0412, 0.7503], ["O", 0.4434, 0.2921, 0.8917], ["O", 0.4075, 0.5344, 0.8821], ["O", 0.7733, 0.597, 0.435], ["O", 0.3354, 0.904, 0.5781], ["O", 0.305, 0.8529, 0.8458], ["La", 0.1057, 0.6177, 0.3701], ["O", 0.6386, 0.0365, 0.1428], ["Nb", 0.308, 0.0449, 0.6357], ["O", 0.7586, 0.8845, 0.7906], ["Nb", 0.6699, 0.7742, 0.7245], ["Nb", 0.9371, 0.3959, 0.2367], ["O", 0.9874, 0.5376, 0.2352], ["O", 0.309, 0.5921, 0.2729], ["O", 0.9453, 0.73, 0.3412], ["O", 0.7891, 0.0537, 0.3257], ["O", 0.0832, 0.2431, 0.5822], ["O", 0.8637, 0.0037, 0.6061], ["O", 0.3714, 0.1433, 0.54], ["Nb", 0.0609, 0.3895, 0.9408], ["Nb", 0.4506, 0.5359, 0.2243], ["O", 0.2045, 0.111, 0.7646], ["O", 0.1135, 0.1342, 0.1725], ["O", 0.5912, 0.6341, 0.7314], ["Nb", 0.9748, 0.1031, 0.2858], ["O", 0.5329, 0.8582, 0.7015], ["O", 0.2207, 0.4033, 0.852], ["O", 0.1124, 0.5272, 0.0161], ["Nb", 0.1794, 0.8409, 0.5687], ["Nb", 0.9887, 0.6944, 0.7014], ["Nb", 0.0003, 0.1063, 0.5476], ["O", 0.1867, 0.7354, 0.6773], ["Nb", 0.4353, 0.2882, 0.4177], ["O", 0.7321, 0.8421, 0.2853], ["O", 0.9487, 0.3752, 0.0797], ["Nb", 0.7051, 0.496, 0.7278], ["O", 0.6358, 0.4946, 0.5768], ["O", 0.0614, 0.7741, 0.0786], ["O", 0.451, 0.9793, 0.9923], ["O", 0.6392, 0.1148, 0.5529], ["O", 0.9424, 0.9924, 0.1659], ["Nb", 0.3532, 0.3964, 0.9572], ["Nb", 0.0662, 0.1037, 0.8602], ["O", 0.1888, 0.4414, 0.4976], ["O", 0.9554, 0.3992, 0.429], ["O", 0.4655, 0.4105, 0.3275], ["O", 0.5562, 0.1925, 0.3525], ["O", 0.8803, 0.6284, 0.0312], ["O", 0.0381, 0.6043, 0.5845], ["La", 0.8617, 0.8593, 0.4543], ["O", 0.8712, 0.1769, 0.4889], ["Nb", 0.99, 0.8929, 0.0013], ["O", 0.4167, 0.4345, 0.0969], ["O", 0.3711, 0.1604, 0.1736], ["O", 0.0548, 0.2297, 0.9339], ["O", 0.1395, 0.0042, 0.588], ["O", 0.0868, 0.1665, 0.3909], ["O", 0.8957, 0.2327, 0.2661], ["O", 0.2295, 0.314, 0.0602], ["O", 0.9975, 0.8247, 0.6107], ["O", 0.569, 0.6084, 0.2971], ["O", 0.694, 0.1136, 0.791], ["Nb", 0.7825, 0.4554, 0.4771], ["La", 0.5449, 0.6543, 0.4989], ["La", 0.2372, 0.5342, 0.6754], ["O", 0.9114, 0.018, 0.9032], ["O", 0.9614, 0.4246, 0.8422], ["O", 0.8243, 0.6702, 0.7331], ["O", 0.7836, 0.4425, 0.2895], ["O", 0.4487, 0.3318, 0.5638], ["O", 0.1095, 0.3475, 0.2697], ["O", 0.7011, 0.3194, 0.4636], ["Nb", 0.0292, 0.6528, 0.9812], ["Nb", 0.5351, 0.6212, 0.9229], ["O", 0.1148, 0.9904, 0.9624], ["Nb", 0.2215, 0.237, 0.1977], ["O", 0.2784, 0.2706, 0.3635], ["Nb", 0.7083, 0.1731, 0.4271], ["O", 0.0679, 0.6144, 0.8175], ["O", 0.5498, 0.7738, 0.8966], ["O", 0.7002, 0.7793, 0.567], ["O", 0.9674, 0.1203, 0.727], ["O", 0.6491, 0.3678, 0.7619]]}, "run_times": ["r²SCAN and HSE06 on the channel's crystal in our DFT code (4 atoms): 11 s on 16 vCPUs (Intel Xeon).", "melt and quench of the insulator on the channel with PET-MAD, 10 runs (276 atoms): 1,165 to 1,788 s each on 16 vCPUs (AMD EPYC).", "r²SCAN relaxation of the stack in our DFT code, 10 runs (366 atoms): 422 to 1,496 s each on 16 vCPUs (Intel Xeon).", "melt, quench and vibrations of the glass with PET-MAD, on its energy's gradient, 6 runs (99 atoms): 2,965 to 4,524 s each on 4 vCPUs (AMD EPYC).", "r²SCAN relaxation of the glass in our DFT code, 6 runs (99 atoms): 194 to 947 s each on 16 vCPUs (AMD EPYC, Intel Xeon).", "levels of the glass in our DFT code, once with HSE06 and twice with dielectric-dependent PBE0, 6 runs (99 atoms): 250 to 1,086 s each on 16 vCPUs (AMD EPYC, Intel Xeon)."]}